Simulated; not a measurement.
{"title": "H(g) + H* → H₂(g), at a surface Si atom on H-covered Si(110)", "sort": "abstraction by a radical", "process": "epitaxy on Si from the vapour, or its doping, pretreatment or contamination", "equation": "H(g) + H* → H₂(g)", "surface": "H-covered Si(110): unreconstructed. Each dangling bond bears H. The site is a surface Si atom. In the equation, * marks a group on the surface.", "molecules": ["atomic hydrogen"], "series": [{"series": "abstraction by a radical, as the face changes (reaction: H(g) + H* → H₂(g); crystal: Si; cover of the other sites: H)", "what_changes": "the face", "here": "(110), at a surface Si atom"}, {"series": "abstraction by a radical, as the reaction changes (crystal: Si; face: (110); cover of the other sites: H; at a surface Si atom)", "what_changes": "the reaction", "here": "H(g) + H* → H₂(g)"}, {"series": "abstraction by a radical, as the crystal changes (reaction: H(g) + H* → H₂(g); face: (110); cover of the other sites: H)", "what_changes": "the crystal", "here": "Si, at a surface Si atom"}], "method": {"slab": "The slab has 5 atomic layers, and was built at the bulk's r²SCAN+rVV10 lattice constants. Its lowest layer is held, as is the underside's ending of H. The top's reconstruction and cover were chosen, and weren't tested against others. For this record DFT relaxed all but the 24 held atoms of the slab's 84 (Si₆₀H₂₄), in a periodic cell of 11.53 by 10.87 Å at 90° (1.25 nm²) that is 25 Å high.", "dft": "Plane-wave PAW DFT in our DFT code, with a cutoff of 510 eV (around which the plane waves fade out), a 2×2 mesh of k-points shifted from Γ by 0.5 and 0.5 of a step, Gaussian smearing of 0.02 eV and a dipole correction. Each gas is one molecule in a box, at the same cutoff. Structures were converged on r²SCAN+rVV10's own forces, to 0.03 eV/Å unless a doubt says otherwise, by our optimiser, in which a learned potential only chooses the next point. Each energy is then a single point with a search for lower electronic states, magnetic ones included. The values in HSE06-D3(BJ), rev-vdW-DF2, RPBE and ωB97M-V are such single points on r²SCAN+rVV10's structures, and not those methods' own minima or saddles. RPBE has no dispersion term, so can put a state that dispersion binds, as it does a large adsorbed molecule, far too high.", "search": "Paths were searched with the potential PET-MAD (PET-MAD-S 1.6, learned from r²SCAN without spin), with D3(BJ) added. From 1 choice of reacting atoms it relaxed 80 poses with the bonds half made, tried to climb from 1 of them to saddles, and drove the bonds from 10 other starts, and found 10 paths, repeats included. One of the lowest paths was then tried in DFT. A lower path, or another reaction altogether, may exist. Any barrier between the gas and the path's start wasn't searched for in DFT.", "clusters": "A value “on a cluster” is the slab's in ωB97M-V, plus the named method's less ωB97M-V's on H11Si4, which is cut from each structure around the reacting atoms, with H on its 7 cut bonds. A gas is its own cluster. Those runs are our DFT code's, all-electron and scalar-relativistic, with the functionals in x2c-TZVPPall with added diffuse functions, and with no counterpoise correction. CCSD(T) is on restricted Hartree–Fock orbitals, with a frozen core and frozen natural orbitals, in x2c-TZVPPall, and MP2 adds the step to x2c-QZVPPall with diffuse functions, without extrapolating. Whatever the cluster leaves out, such as most of a molecule's binding by dispersion, stays the hybrid's. As a test of the cut, the change from r²SCAN+rVV10 to ωB97M-V in the reaction energy differs by 0.04 eV between cluster and slab, or 3% of that value.", "zero_point_terms": "They are harmonic, from the vibrations of 8 atoms at and around the reacting bonds, with all the others held. Each is for r²SCAN+rVV10's own states, and needn't suit a method whose value is between others.", "warnings": "The optimiser's points go through the program's interface for dynamics, which can warn of a trajectory's energy whenever the search jumps to an unrelated structure. A real change of electronic state at a given structure shows against its single point, and is then listed as a doubt."}, "known_errors": ["This sort of step missed our check against measurements. Against 3 measured activation energies for an H atom to take hydrogen from silicon or diamond, with zero-point terms added and the lowest of our mechanisms for each, r²SCAN+rVV10 was off by 0.15 eV on average (131% of their mean size), and too low in each. Most of that error is diamond's, as silicon has almost no barrier.", "In 94 random steps of this kind, a second search with two to four times the tries found a path more than 0.1 eV lower, or one with no barrier, in 6, where barriers averaged 1.0 eV. Six slower ones hadn't ended, and neither search can find a mechanism that wasn't among its routes.", "On our structures, mostly of non-metals, VASP's single points repeated 133 of r²SCAN+rVV10's barriers to 0.008 eV on average (1% of their mean size), and 159 reaction energies to 0.012 eV (1%). A finer k-mesh moved such values by under 0.01 eV on average (under 1%), and by 0.17 eV at most.", "Energies are electronic ones, extrapolated to no smearing, with no zero-point, thermal or entropy terms and no spin–orbit coupling. They hold for this slab and coverage, and the slab's size wasn't varied for this case."], "reacting_bonds": {"site_and_mechanism": "the radical bonds to the H atom", "bonds_to_form": ["H85–H83"], "bonds_to_break": ["Si5–H83"]}, "outcome": "No barrier was found along this path. DFT followed it downhill to the reacted state. It starts 0.04 eV below the reactants apart, with the gas's nearest atom 2.4 Å from one of the surface's.", "values": [{"quantity": "barrier from the path's start to its end", "definition": "No saddle was found, in r²SCAN+rVV10. The other methods didn't test that.", "eV": {"r²SCAN+rVV10": 0.0}}, {"quantity": "reaction energy", "definition": "The energy of the products apart less that of the reactants apart. It's negative where the step releases energy. The surface after was relaxed from this path's end, and may not be in its lowest form.", "eV": {"r²SCAN+rVV10": -1.18, "CCSD(T) on a cluster": -1.05, "HSE06-D3(BJ)": -1.09, "rev-vdW-DF2": -1.29, "RPBE": -1.25, "ωB97M-V": -0.99}, "agreement": "The slab's 4 methods with dispersion agree on the sign, and span 0.30 eV, or 25% of r²SCAN+rVV10's value. RPBE, without dispersion, has the same sign as r²SCAN+rVV10.", "zero_point_term_to_add_eV": {"r²SCAN+rVV10": 0.06}}, {"quantity": "reaction energy before anything leaves", "definition": "The energy of the path's end less that of the reactants apart.", "eV": {"r²SCAN+rVV10": -1.21, "CCSD(T) on a cluster": -1.09, "HSE06-D3(BJ)": -1.15, "rev-vdW-DF2": -1.34, "RPBE": -1.24, "ωB97M-V": -1.03}, "agreement": "The slab's 4 methods with dispersion agree on the sign, and span 0.31 eV, or 26% of r²SCAN+rVV10's value. RPBE, without dispersion, has the same sign as r²SCAN+rVV10.", "zero_point_term_to_add_eV": {"r²SCAN+rVV10": 0.11}}, {"quantity": "desorption energy of what leaves", "definition": "The energy of the products apart less that of the path's end. It includes the surface's relaxation afterwards, and no barrier to it was searched for.", "eV": {"r²SCAN+rVV10": 0.03, "CCSD(T) on a cluster": 0.04, "HSE06-D3(BJ)": 0.06, "rev-vdW-DF2": 0.05, "RPBE": 0.0, "ωB97M-V": 0.04}, "agreement": "The slab's 4 methods with dispersion agree on the sign, and span 0.03 eV.", "zero_point_term_to_add_eV": {"r²SCAN+rVV10": -0.05}}], "states": {"about": "All of these are r²SCAN+rVV10's, unless a key names another method. An atom's number is its place in the cell, and a bonded neighbour is any atom within about 1.3 times the sum of the covalent radii, which at a saddle can be a mere contact. Energies count from the surface before the step, with any arriving gas far away. Stiff vibrations are the harmonic ones above 1300 cm⁻¹, of the atoms around the reacting bonds alone. Bader's charges are left out where their basins were doubtful, and on a slab with covalent bonds between like atoms, where their signs can mislead. Löwdin's are on another scale, and are too positive by the electrons that their orbitals miss, as their mean shows. Atoms' moments are Hirshfeld's. A slab's gap and edges are those of the whole thin slab at its k-points, surface states and underside included, so they aren't the material's own. Those points omit Γ, so they can overstate even the slab's gap, and serve only to compare states. Where a molecule has no bound empty level, its LUMO is a state of its box. The dipole is the whole cell's, and is positive where its positive end is on top.", "in_order": [{"state": "the surface before the step", "is": "a minimum", "lengths_Å": {"Si5–H83": 1.5}, "stiff_vibrations_per_cm": [2146, 2147, 2152], "bonded_neighbours_Å": {"Si5": "H83 1.50, Si2 2.34, Si3 2.34, Si17 2.35", "H83": "Si5 1.50"}, "loewdin_charges_e": {"Si5": 0.14, "H83": -0.05, "mean of all atoms": 0.04}, "gap_eV": {"r²SCAN+rVV10": 2.07, "HSE06-D3(BJ)": 2.5}, "band_edges_from_the_vacuum_eV": {"r²SCAN+rVV10": {"highest_filled": -5.29, "lowest_empty": -3.23}, "HSE06-D3(BJ)": {"highest_filled": -5.52, "lowest_empty": -3.02}}, "dipole_e_Å": 0.0}, {"state": "the arriving gas", "is": "an atom of H", "bonded_neighbours_Å": {"H85": "none"}, "loewdin_charges_e": {"H85": 0.0, "mean of all atoms": 0.0}, "moments_muB": {"molecule": 1.0, "H85": 1.0}}, {"state": "the path's start", "is": "no minimum, but the point from which DFT's free relaxation began, as the potential's search placed it", "energy_eV": -0.04, "lengths_Å": {"H85–H83": 2.42, "Si5–H83": 1.5}}, {"state": "the path's end", "is": "a minimum", "energy_eV": -1.21, "lengths_Å": {"H85–H83": 0.74, "Si5–H83": 3.35}, "stiff_vibrations_per_cm": [2152, 2154, 4385], "bonded_neighbours_Å": {"Si5": "Si2 2.33, Si3 2.33, Si17 2.33", "H83": "H85 0.74", "H85": "H83 0.74"}, "loewdin_charges_e": {"Si5": 0.01, "H83": 0.02, "H85": 0.04, "mean of all atoms": 0.04}, "moments_muB": {"cell": 1.0, "Si5": 0.57}, "gap_eV": {"r²SCAN+rVV10": 1.2, "HSE06-D3(BJ)": 1.54}, "dipole_e_Å": -0.01}, {"state": "the surface after the step", "is": "a minimum", "stiff_vibrations_per_cm": [2151, 2152], "bonded_neighbours_Å": {"Si5": "Si2 2.33, Si3 2.33, Si17 2.33"}, "loewdin_charges_e": {"Si5": 0.02, "mean of all atoms": 0.04}, "moments_muB": {"cell": 1.0, "Si5": 0.59}, "gap_eV": {"r²SCAN+rVV10": 1.21, "HSE06-D3(BJ)": 1.55}, "band_edges_from_the_vacuum_eV": {"r²SCAN+rVV10": {"highest_filled": -5.08, "lowest_empty": -3.87}, "HSE06-D3(BJ)": {"highest_filled": -5.27, "lowest_empty": -3.72}}, "dipole_e_Å": -0.01}, {"state": "the leaving gas", "is": "a molecule of H₂", "lengths_Å": {"H85–H83": 0.74}, "stiff_vibrations_per_cm": [4428], "bonded_neighbours_Å": {"H83": "H85 0.74", "H85": "H83 0.74"}, "loewdin_charges_e": {"H83": 0.04, "H85": 0.04, "mean of all atoms": 0.04}, "homo_lumo_gap_eV": {"r²SCAN+rVV10": 10.91, "HSE06-D3(BJ)": 11.48}}]}, "structures": {"about": "Positions in Å of the reacting groups and the atoms that hold them, with the vacuum along +z. The slab is periodic in its plane, so two bonded atoms may be printed a cell apart. The minima and saddles are r²SCAN+rVV10's.", "the path's start": "Si2 3.84 1.37 14.88; Si3 7.69 1.37 14.88; Si5 5.77 2.71 14.88; Si17 5.77 4.08 12.97; H83 5.77 3.58 16.10; H85 6.01 3.85 18.50", "the path's end": "Si2 3.84 1.37 14.89; Si3 7.69 1.37 14.89; Si5 5.77 2.67 14.82; Si17 5.77 4.08 12.97; H83 5.73 4.20 17.80; H85 5.70 4.51 18.47"}, "run_times": ["relaxations with the learned potential PET-MAD and D3(BJ) (84 atoms): 15 s on 8 vCPUs (Intel Xeon).", "search for the step's paths with the learned potential PET-MAD and D3(BJ) (85 atoms): 189 s on 16 vCPUs (Intel Xeon).", "r²SCAN+rVV10 relaxation in our DFT code, with the learned potential PET-MAD choosing the steps, 2 runs (83 to 84 atoms): 29 to 128 s each on 16 vCPUs (AMD EPYC).", "r²SCAN+rVV10 single point in our DFT code, with a search for lower electronic states, 4 runs (83 to 85 atoms): 43 to 166 s each on 16 vCPUs (AMD EPYC, Intel Xeon).", "r²SCAN+rVV10 relaxation of a molecule in our DFT code, with the learned potential PET-MAD choosing the steps, 2 runs (1 to 2 atoms): 20 to 35 s each on 8 vCPUs (AMD EPYC).", "r²SCAN+rVV10 single point of a molecule in our DFT code, with a search for lower electronic states, 2 runs (1 to 2 atoms): 24 to 34 s each on 8 vCPUs (AMD EPYC).", "r²SCAN+rVV10 search for saddles and their ends in our DFT code, with the learned potential PET-MAD choosing the steps (85 atoms): 488 s on 16 vCPUs (AMD EPYC).", "rev-vdW-DF2 single point of a molecule in our DFT code, with a search for lower electronic states, 2 runs (1 to 2 atoms): 10 to 13 s each on 8 vCPUs (AMD EPYC).", "RPBE single point of a molecule in our DFT code, with a search for lower electronic states, 2 runs (1 to 2 atoms): 7 to 8 s each on 8 vCPUs (AMD EPYC).", "HSE06-D3(BJ) single point of a molecule in our DFT code, with a search for lower electronic states, 2 runs (1 to 2 atoms): 8 to 12 s each on 8 vCPUs (AMD EPYC).", "ωB97M-V single point of a molecule in our DFT code, with a search for lower electronic states, 2 runs (1 to 2 atoms): 18 to 36 s each on 8 vCPUs (AMD EPYC).", "rev-vdW-DF2 single point in our DFT code, with a search for lower electronic states (84 atoms): 37 s on 16 vCPUs (AMD EPYC).", "RPBE single point in our DFT code, with a search for lower electronic states (84 atoms): 26 s on 16 vCPUs (AMD EPYC).", "HSE06-D3(BJ) single point in our DFT code, with a search for lower electronic states (84 atoms): 14 s on one H200.", "ωB97M-V single point in our DFT code, with a search for lower electronic states (84 atoms): 33 s on one H200.", "rev-vdW-DF2 single points on 2 structures in our DFT code, with a search for lower electronic states (85 atoms): 127 s on 16 vCPUs (AMD EPYC).", "RPBE single points on 2 structures in our DFT code, with a search for lower electronic states (85 atoms): 102 s on 16 vCPUs (AMD EPYC).", "HSE06-D3(BJ) single points on 2 structures in our DFT code, with a search for lower electronic states (85 atoms): 27 s on one H200.", "ωB97M-V single points on 2 structures in our DFT code, with a search for lower electronic states (85 atoms): 73 s on one H200.", "r²SCAN+rVV10 force constants by finite differences in our DFT code, 3 runs (83 to 85 atoms): 274 to 729 s each on 16 vCPUs (AMD EPYC).", "r²SCAN+rVV10 force constants by finite differences in our DFT code, 2 runs (1 to 2 atoms): 24 to 30 s each on 8 vCPUs (AMD EPYC).", "single points of a molecule or a capped cluster in HSE06-D3(BJ), ωB97M-V, r²SCAN+rVV10, in a triple-zeta basis, in our DFT code, 5 runs (1 to 15 atoms): 3 to 17 s each on 8 vCPUs (AMD EPYC).", "CCSD(T) of a molecule or a capped cluster in a triple-zeta basis, with MP2 in a quadruple-zeta one, in our DFT code, 5 runs (1 to 15 atoms): 2 to 352 s each on 8 vCPUs (AMD EPYC)."]}